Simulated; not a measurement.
{"film": "amorphous InGaZnO₄ (cooled at 3 K/ps)", "defect": "an added O₂ molecule", "series": "O₂ molecules in amorphous InGaZnO₄ (cooled at 3 K/ps), from site to site", "method": "Plane-wave PAW DFT in our DFT code, at the one k-point (¼, ¼, ¼) and at the film's own fixed lattice. r²SCAN found the structures, with the middle of a smooth cutoff at 330 eV in the searches and then at 540 eV. HSE06, DD-PBE0 and HISS are single points at those structures, at 510 eV. DD-PBE0 has 1/ε∞ = 0.275 of exact exchange, by the film's calculated ε∞, and HISS is a double range-separated hybrid. An even number of electrons was relaxed without spin, and then tested for a lower magnetic state in r²SCAN, but not in the hybrids. \"HSE06, relaxed\" is no single point, but has each structure converged again in HSE06. At each charge DFT relaxed starting structures about the site. Where a first round of those gave a form of the wanted sort, with an even number of electrons, a learned potential proposed more. The lowest form of that sort was taken, which needn't be the lowest in the cell. Where hops were searched, it then settled, step by step, into any lower minimum that it reaches with its charge kept, either over less than 0.2 eV or, if that minimum is no hop away, by a way no higher than its lowest hop. The film wasn't annealed about it. The two added O stay bonded: as a molecule at 0, a superoxide at −1 and a peroxide at −2. Unlike other even forms, the molecule was relaxed with spin, as a triplet, and has to keep at least 1.4 of its spin of 2 on its own atoms. Two separate added O may lie lower, and so may the charge −4, as two oxide ions. The first starts lay within about 3.5 Å of the chosen O, and were followed wherever they relaxed to. No dispersion correction was added, which would lower a molecule's energy in the film. Its turning and rattling are treated as harmonic vibrations, which is crude in a wide void. A formation energy has the Fermi level at the same method's conduction edge, counts O from ½O₂ at rest, and has Kumagai and Oba's correction for a charge's images. A level (q/q′) is the Fermi level at which those charges' lowest forms tie. Unless they say otherwise, levels are counted from the same method's conduction edge in the perfect cell, with its atoms at rest, so a positive one is in the band. The valence edge is that cell's highest filled level, and a level under it means that the holes would rather be in the band. Two charges' forms may lie at different places, and what is calculated from both then includes the energy of that move. The edges are from a 2×2×2 mesh through Γ. Electrons that spread over more than a quarter of the atoms are the band's, and give no value. Atoms' charges and spins, lengths and harmonic wavenumbers are r²SCAN's, the last with all but the defect's own atoms held. A free energy adds the ideal gases, those atoms' modes and an O₂'s spin states, less the chosen O's three modes for each O of the film that those atoms include or replace, and no other change in the film's vibrations or edges. To see whether the glass itself had relaxed, each of r²SCAN's forms was undone and relaxed, which can miss a gain. A form one hop away wasn't, and may include one. It's the end of a hop that was recorded, and others may end lower. In, Ga and Zn count as bonded to O, F or N within 2.65, 2.35 and 2.5 Å, and to Cl within 0.35 more. Two anions are bonded within 2.1 Å, or 2.3 with Cl. A metal's count of O leaves out an added O₂. Its bond to O is broken or made if it passes that length by 0.15 Å on both sides. Coordinates are in Å from the middle of the defect's anions, or from the O that has most of a lone hole, as are a form's distances to the chosen site and to other forms. The film's change leaves out any atom that is added or taken out, with its bonds.", "film's_making": "The film is modelled by 8 cubic, periodic and stoichiometric cells of 168 atoms, with no surface and no hydrogen of their own. A learned potential cooled each from a melt, at 3 K/ps from 1,900 to 700 K, at no pressure. r²SCAN relaxed the cells to zero pressure, though a cube keeps a shear stress of about 1 GPa, and aged them: it put a vacancy (neutral, and +2) or a proton at each O, or a hydride beside each metal atom, relaxed, undid that and relaxed again, and kept any form that was over 0.04 eV lower with no O–O or metal–metal bond. A wider search can still find lower ones. A sputtered or ALD film isn't made so, and its structure may differ.", "known_errors": "At 30 sites of ten such defects in three compositions, r²SCAN's search was repeated with up to twice the starts and other random shakes. Of their 55 forms, 51 kept their energy within 0.05 eV. The other four differed by 0.3 to 0.5 eV (20 to 35% of r²SCAN's mean gap), two each way, so a search can miss a lower form. In cells four times as large, relaxed again in r²SCAN at the lower cutoff and with no new search, 55 formation energies moved by 0.13 eV, and 39 levels by 0.12 (root mean squares; both about 9% of that gap). Those of charged added O, of two holes and of two trapped electrons moved by up to 0.5. At the same structures, 16 r²SCAN levels differed in VASP by 0.04 eV, and 47 formation energies by 0.08 (root mean squares; 3 and 6% of that gap). From each method's conduction edge, 27 two-electron levels of added O, and of N, F or Cl in an O's place, lay on average 0.60 eV higher in r²SCAN than in the RPA with G₀W₀'s edge, and 0.42 higher in HSE06 (20 and 14% of G₀W₀'s gap). DD-PBE0's and HISS's differed from the RPA's by 2 and 4% of it (root mean squares).", "lab_check": "No energy or level of this defect in an amorphous film was compared with a measurement, so those and their trends with composition are unchecked. We found no sound measured energy of a peroxide of In, Ga or Zn. In crystals, the enthalpies of making Li₂O₂, SrO₂ and BaO₂ from their metals' oxides and O₂ were compared with measured ones, at 298 K and with r²SCAN's harmonic modes. HSE06's were too high by 0.29 eV for each added O (a root mean square; 49% of their size), which misses our bar of 0.2 eV, DD-PBE0's by 49%, HISS's by 41% and r²SCAN's by 27%. HSE06's changes between metals were off by 17% of the measured changes, within our bar of 50%. HSE06's gap of amorphous InGaZnO₄ is 21% under measured ones, and DD-PBE0's and HISS's are 8 to 9% over.", "cell": {"atoms": "In24 Ga24 Zn24 O96", "side_Å": 12.9, "film's_density_g/cm³": 5.88}, "site": "cell 6, site 103, an O that was chosen beside its cell's widest void", "cell's_gap_eV": {"r²SCAN": 1.44, "HSE06": 2.57, "DD-PBE0": 3.51, "HISS": 3.5, "HSE06, relaxed": 2.64}, "calculated_static_permittivity_in_the_correction": 12.8, "charges": [{"charge": "0", "starting_structures": "28, of which 1 shared their charge with a band, or had another spin on the molecule", "it_is": "a triplet O₂ molecule", "bonds": ["O–O at 1.205 Å"], "its_anions": [{"atom": "O", "its_metals_(and_how_many_O_each_has)": "none", "Bader_charge_e": -0.05, "spin": 0.95}, {"atom": "O", "its_metals_(and_how_many_O_each_has)": "none", "Bader_charge_e": -0.05, "spin": 0.92}], "from_the_chosen_site_Å": 3.14, "film's_change": {"furthest_move": "Zn by 1.74 Å", "move_over_0.5_Å": "1 Zn, 2 O and 1 In", "bonds_broken": "2 Zn–O", "bonds_made": "3 Zn–O"}, "atoms_within_3.5_Å_xyz": "O -0.43 0.08 0.42; O 0.43 -0.08 -0.42; O 1.19 -1.25 2.04; O -1.35 2.05 -1.25; O -1.48 -2.27 -0.68; O 0.90 2.65 0.60; Ga -0.85 0.99 -2.74; Ga 2.24 -1.97 0.84; Ga -0.90 3.01 0.53; O 0.70 -0.02 -3.14; Ga -2.53 -1.86 0.86; Zn -0.47 -1.57 2.84; Zn 2.67 2.04 -0.07; O -0.36 0.98 3.27; Zn -3.08 1.48 -0.44; O -3.47 -0.36 -0.15", "its_own_atoms'_wavenumbers_cm⁻¹": [1580, 192, 170, 138, 115, 97], "formation_energy_eV": {"r²SCAN": 0.51, "HSE06": 0.8, "DD-PBE0": 0.74, "HISS": 0.51, "HSE06, relaxed": 0.78}, "to_add_for_a_free_energy_eV": {"against": "0.2 bar of O₂", "100 °C": 0.62}}, {"charge": "−1", "starting_structures": "14", "it_is": "a superoxide ion", "bonds": ["O–O at 1.317 Å"], "its_anions": [{"atom": "O", "its_metals_(and_how_many_O_each_has)": "Zn at 2.13 Å (3 O), In at 2.52 Å (4 O)", "Bader_charge_e": -0.44, "spin": 0.39}, {"atom": "O", "its_metals_(and_how_many_O_each_has)": "In at 2.25 Å (5 O), In at 2.49 Å (5 O)", "Bader_charge_e": -0.37, "spin": 0.49}], "from_the_chosen_site_Å": 2.94, "film's_change": {"furthest_move": "In by 0.32 Å"}, "its_own_atoms'_wavenumbers_cm⁻¹": [1190, 455, 330, 254, 243, 211], "highest_filled_Kohn–Sham_level,_where_it's_over_the_valence_edge_and_lies_at_the_defect,_from_the_conduction_edge_eV": {"r²SCAN": -0.8, "HSE06": -2.01, "DD-PBE0": -2.98, "HISS": -3.05, "HSE06, relaxed": -1.9}, "formation_energy_eV": {"r²SCAN": 0.16, "HSE06": 0.36, "DD-PBE0": -0.08, "HISS": -0.26, "HSE06, relaxed": 0.32}, "of_which_the_images'_correction_in_r²SCAN_eV": 0.11, "to_add_for_a_free_energy_eV": {"against": "0.2 bar of O₂", "100 °C": 0.73}}, {"charge": "−2", "starting_structures": "40", "it_is": "a peroxide ion", "bonds": ["O–O at 1.504 Å"], "its_anions": [{"atom": "O", "its_metals_(and_how_many_O_each_has)": "Zn at 1.95 Å (3 O), Zn at 2.25 Å (4 O), In at 2.44 Å (4 O)", "Bader_charge_e": -0.72}, {"atom": "O", "its_metals_(and_how_many_O_each_has)": "In at 2.21 Å (5 O), In at 2.34 Å (5 O), Zn at 2.38 Å (3 O)", "Bader_charge_e": -0.71}], "from_the_chosen_site_Å": 2.92, "film's_change": {"furthest_move": "Zn by 1.18 Å", "move_over_0.5_Å": "2 Zn and 1 O", "bonds_broken": "2 Zn–O", "bonds_made": "1 Zn–O"}, "its_own_atoms'_wavenumbers_cm⁻¹": [829, 493, 445, 341, 234, 195], "highest_filled_Kohn–Sham_level,_where_it's_over_the_valence_edge_and_lies_at_the_defect,_from_the_conduction_edge_eV": {"r²SCAN": -0.45, "HSE06": -1.62, "DD-PBE0": -2.57, "HISS": -2.62, "HSE06, relaxed": -1.52}, "formation_energy_eV": {"r²SCAN": 0.25, "HSE06": 0.23, "DD-PBE0": -0.62, "HISS": -0.85, "HSE06, relaxed": 0.16}, "of_which_the_images'_correction_in_r²SCAN_eV": 0.41, "to_add_for_a_free_energy_eV": {"against": "0.2 bar of O₂", "100 °C": 0.75}}], "between_the_charges'_forms_in_r²SCAN_Å": {"0 and −1": 4.0, "0 and −2": 4.0, "−1 and −2": 0.1}, "levels_from_the_conduction_edge_eV": {"(0/−2)": {"r²SCAN": -0.13, "HSE06": -0.29, "DD-PBE0": -0.68, "HISS": -0.68, "HSE06, relaxed": -0.31}, "(0/−1)": {"r²SCAN": -0.34, "HSE06": -0.44, "DD-PBE0": -0.82, "HISS": -0.77, "HSE06, relaxed": -0.46}, "(−1/−2)": {"r²SCAN": 0.08, "HSE06": -0.13, "DD-PBE0": -0.54, "HISS": -0.59, "HSE06, relaxed": -0.16}}, "correlation_energy_U,_the_second_electron's_level_less_the_first's_eV": {"r²SCAN": 0.43, "HSE06": 0.3, "DD-PBE0": 0.28, "HISS": 0.18, "HSE06, relaxed": 0.3}, "stablest_of_these_charges_at_the_conduction_edge,_before_any_hop": {"r²SCAN": "−1", "HSE06": "−2", "DD-PBE0": "−2", "HISS": "−2", "HSE06, relaxed": "−2"}, "those_methods_agree_on_it": false, "note_on_the_runs": "A run of rough relaxations has up to four, with the time of all and the steps of the longest.", "run_times": ["rough r²SCAN relaxations of a search, in our DFT code, 8 runs (168 to 170 atoms): 52 to 1,955 s each on 8 vCPUs (AMD EPYC, Intel Xeon).", "rough r²SCAN relaxations of a search, in our DFT code, 28 runs (168 to 170 atoms): 84 to 2,467 s each on 4 vCPUs (AMD EPYC, Intel Xeon).", "relaxations with a learned potential, and not DFT, 2 runs (170 atoms): 7 to 9 s each on one shared H100.", "r²SCAN relaxation and single point, in our DFT code (170 atoms): 2,429 s on 16 vCPUs (Intel Xeon).", "single points in HSE06, DD-PBE0, HISS, with the search for lower states, in our DFT code, 3 runs (170 atoms): 53 to 211 s each on one H100.", "HSE06 relaxation and single point, in our DFT code, 3 runs (170 atoms): 26 to 58 s each on one H100.", "r²SCAN force constants by finite differences, in our DFT code, 4 runs (168 to 170 atoms): 310 to 1,570 s each on 8 vCPUs (AMD EPYC, Intel Xeon).", "r²SCAN relaxation and single point, in our DFT code, 4 runs (168 to 170 atoms): 199 to 599 s each on 8 vCPUs (AMD EPYC, Intel Xeon).", "the molecule O₂ in each method, in our DFT code (2 atoms): 256 s on 8 vCPUs (AMD EPYC).", "single points in HSE06, DD-PBE0, HISS, with the search for lower states, in our DFT code (168 atoms): 43 s on one H200.", "HSE06 relaxation and single point, in our DFT code (168 atoms): 27 s on one H200.", "single points in r²SCAN, HSE06, DD-PBE0, HISS, with the search for lower states, in our DFT code (168 atoms): 142 s on one H200.", "single points in HSE06, with the search for lower states, in our DFT code (168 atoms): 34 s on one H200."]}